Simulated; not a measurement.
{"material": "amorphous Si₇₅Al₂₅ oxide", "family": "silicate glasses and oxynitrides", "design": {"base": "Si", "second": "Al", "second_percent": 25, "third": null, "third_percent": 0, "fourth": null, "fourth_percent": 0, "nitrogen": 0}, "nominal_atomic_percent": {"Al": 8.7, "O": 65.22, "Si": 26.09}, "method": "One cell of this glass, which learned potentials quenched from the melt and DFT then relaxed. One cell's values scatter about the glass's. Springs kept the hot anions from pairing. So fast a quench leaves more disorder than a real glass has, and the composition may really crystallise or unmix. VASP then calculated the cells in r²SCAN+rVV10 at one k-point, without spin. A cell counts as relaxed if no force is over 0.15 eV/Å. A learned potential proposes how the ions follow a strain or a field, and directions in which it slides are pinned. That can leave one cell's modulus a fifth too high. The moduli are Voigt's averages, an upper bound. Neighbours are counted within 1.32 times the cation's usual distance to its three nearest anions, and their means are over the cations. The mean bond length averages each kind of bond's median. The formation energy is from the elements' crystals and molecules, whose runs had their own cutoff and k-meshes, with no correction. The electrons' responses are plain r²SCAN's. The spectrum is of independent electrons on a finer mesh, with the empty bands raised by HSE06's shift. Tauc's line is fitted where α is 30,000 to 200,000 per cm, and no gap is given where it ends well below the cells' lowest transitions. The index is at 633 nm, from ε∞ in a finite field, with that spectrum's dispersion.", "check_against_measurements": {"summary": "Against measurements on dense films and bulk glasses of oxides and oxynitrides, this method's mean error, and its root-mean-square error in a change, were: density 1% low and 5% (45 cases); Young's modulus 18% low and 21% (29 cases); index 1% high and 3% (34 cases); dielectric constant κ 3% low and 37% (76 cases); Tauc gap 13% low and 23% (31 cases, and 1 with no value). Over amorphous materials of all sorts, they were 1% high and 2% for 50 bond lengths, and 1% high and 13% for 53 coordination numbers. No formation energy or thermal conductivity was compared.", "properties": {"density": {"bar": "met", "least_change_taken_as_resolved": "12%"}, "Young's modulus": {"bar": "missed, with an error in a change of 21% (23% among films), against a bar of 11% and 64% for predicting no change", "least_change_taken_as_resolved": "26%"}, "refractive index": {"bar": "missed, with an error in a change of 4.1% among films, against a bar of 3.5% and 19% for predicting no change", "least_change_taken_as_resolved": "7%"}, "dielectric constant κ": {"bar": "missed, with an error in a change of 37% (45% among films), against a bar of 15% and 90% for predicting no change", "least_change_taken_as_resolved": "45%"}, "Tauc gap": {"bar": "missed, with an error in a change of 23%, against a bar of 9% and 39% for predicting no change", "least_change_taken_as_resolved": "26%"}, "mean bond length": {"bar": "missed, with an error in a change of 2.7% among films, against a bar of 2% and 22% for predicting no change", "least_change_taken_as_resolved": "4%"}, "mean coordination number": {"bar": "missed, with an error in a change of 13% (15% among films), against a bar of 10% and 69% for predicting no change", "least_change_taken_as_resolved": "17%"}}}, "atoms_in_the_cell": {"Al": 10, "O": 67, "Si": 26}, "density_g_per_cm3": 2.331, "youngs_modulus_gpa": 70.377, "mean_coordination": 4.028, "mean_bond_length_angstrom": 1.655, "formation_energy_ev_per_atom": -2.994, "bulk_modulus_gpa": 34.032, "shear_modulus_gpa": 30.457, "failures": [], "structure_from_the_learned_potential": {"cubic_cell_side_angstrom": 11.431, "positions_angstrom": {"Al": [[10.861, 10.069, 0.923], [9.373, 6.799, 3.963], [7.621, 4.662, 3.657], [6.796, 0.359, 6.08], [3.958, 0.398, 9.97], [7.83, 2.775, 1.05], [2.036, 10.143, 9.01], [0.412, 2.618, 5.976], [2.111, 9.925, 4.683], [6.645, 1.849, 8.928]], "O": [[10.296, 7.851, 9.4], [10.73, 5.501, 6.983], [6.56, 1.741, 0.499], [3.171, 0.021, 8.35], [1.344, 2.762, 4.584], [7.542, 0.932, 7.623], [7.663, 0.671, 9.955], [0.136, 8.513, 1.191], [10.332, 4.38, 1.558], [2.342, 5.695, 0.135], [7.609, 10.379, 5.578], [7.342, 9.437, 3.119], [0.974, 1.947, 9.101], [8.685, 5.621, 9.406], [8.212, 4.515, 7.146], [1.515, 6.843, 6.606], [0.081, 2.182, 2.434], [6.03, 5.042, 4.089], [1.609, 4.245, 2.299], [3.256, 8.748, 5.727], [6.235, 5.679, 8.494], [1.562, 4.148, 6.708], [3.629, 4.126, 4.772], [7.424, 10.581, 0.777], [7.869, 4.444, 0.59], [2.324, 8.627, 8.305], [8.125, 8.221, 10.252], [2.699, 1.327, 11.032], [6.858, 1.772, 5.078], [3.784, 6.039, 9.393], [2.645, 3.683, 10.024], [0.774, 11.232, 0.807], [9.689, 10.36, 2.172], [5.123, 0.179, 6.541], [9.575, 6.502, 0.234], [0.484, 1.113, 6.77], [9.973, 1.114, 8.612], [5.199, 1.17, 3.107], [4.692, 7.171, 7.104], [10.227, 3.163, 6.025], [4.12, 4.602, 7.28], [8.455, 5.914, 2.612], [7.367, 3.051, 2.85], [3.336, 2.201, 6.653], [10.926, 7.218, 3.469], [4.902, 1.607, 8.786], [3.437, 11.161, 1.614], [5.367, 11.2, 10.675], [2.777, 1.96, 2.59], [5.854, 8.536, 5.106], [8.837, 10.106, 8.504], [9.01, 5.157, 4.822], [9.999, 10.178, 10.831], [1.377, 9.173, 3.371], [1.082, 9.596, 6.105], [2.799, 10.4, 10.6], [0.479, 10.796, 8.829], [7.778, 0.583, 2.897], [7.194, 3.391, 9.263], [1.844, 6.856, 2.386], [0.469, 2.914, 0.002], [9.408, 2.082, 0.781], [4.07, 6.665, 4.558], [3.1, 11.281, 4.243], [8.403, 7.857, 4.892], [3.951, 5.27, 2.351], [1.223, 5.583, 8.962]], "Si": [[7.357, 9.055, 4.705], [7.57, 4.793, 8.605], [4.574, 7.76, 5.602], [2.43, 5.527, 1.765], [8.649, 0.245, 8.661], [3.182, 3.771, 6.273], [1.47, 2.801, 3.005], [6.723, 0.263, 11.332], [1.633, 2.501, 10.436], [0.658, 7.959, 2.601], [2.298, 11.271, 0.484], [8.128, 10.562, 2.258], [1.931, 8.417, 6.775], [9.384, 9.202, 9.76], [10.755, 2.843, 1.172], [2.479, 5.307, 10.011], [3.653, 0.654, 2.97], [0.12, 0.819, 8.295], [6.718, 1.619, 3.502], [4.711, 5.889, 8.076], [4.461, 5.251, 3.895], [9.069, 5.321, 1.178], [9.149, 6.939, 10.176], [4.108, 1.004, 7.404], [9.56, 4.574, 6.279], [0.871, 5.576, 7.373]]}}, "structure_relaxed_by_dft": {"cubic_cell_side_angstrom": 11.386, "positions_angstrom": {"Al": [[10.826, 10.037, 0.914], [9.318, 6.761, 3.965], [7.591, 4.633, 3.639], [6.805, 0.383, 6.063], [3.96, 0.359, 9.933], [7.752, 2.789, 0.997], [2.039, 10.071, 8.986], [0.412, 2.575, 5.943], [2.046, 9.912, 4.691], [6.625, 1.832, 8.928]], "O": [[10.313, 7.829, 9.354], [10.667, 5.447, 6.968], [6.509, 1.713, 0.465], [3.175, 11.362, 8.311], [1.336, 2.744, 4.553], [7.539, 0.965, 7.6], [7.663, 0.638, 9.918], [0.13, 8.468, 1.166], [10.27, 4.386, 1.491], [2.301, 5.717, 0.147], [7.605, 10.349, 5.563], [7.359, 9.364, 3.119], [1.055, 1.949, 9.032], [8.689, 5.596, 9.345], [8.159, 4.45, 7.115], [1.506, 6.78, 6.567], [0.026, 2.194, 2.417], [6.008, 5.018, 4.088], [1.578, 4.245, 2.283], [3.205, 8.725, 5.696], [6.219, 5.655, 8.466], [1.543, 4.101, 6.685], [3.613, 4.091, 4.75], [7.413, 10.514, 0.791], [7.791, 4.462, 0.562], [2.301, 8.556, 8.274], [8.104, 8.22, 10.114], [2.716, 1.302, 10.997], [6.847, 1.803, 5.065], [3.769, 6.042, 9.37], [2.68, 3.682, 10.037], [0.777, 11.196, 0.81], [9.686, 10.349, 2.182], [5.137, 0.174, 6.513], [9.488, 6.539, 0.233], [0.507, 1.067, 6.73], [9.979, 1.164, 8.607], [5.154, 1.19, 3.12], [4.678, 7.176, 7.087], [10.178, 3.104, 5.987], [4.093, 4.605, 7.254], [8.408, 5.897, 2.606], [7.322, 3.041, 2.805], [3.327, 2.182, 6.639], [10.859, 7.205, 3.459], [4.886, 1.585, 8.763], [3.439, 11.09, 1.636], [5.373, 11.097, 10.605], [2.727, 1.943, 2.529], [5.809, 8.542, 5.075], [8.891, 10.101, 8.403], [8.974, 5.108, 4.795], [9.954, 10.152, 10.785], [1.331, 9.187, 3.352], [1.011, 9.53, 6.093], [2.801, 10.331, 10.574], [0.492, 10.753, 8.833], [7.725, 0.566, 2.905], [7.184, 3.371, 9.274], [1.839, 6.849, 2.428], [0.462, 2.88, 11.363], [9.327, 2.092, 0.728], [4.045, 6.637, 4.559], [3.039, 11.274, 4.263], [8.353, 7.794, 4.93], [3.934, 5.254, 2.342], [1.21, 5.532, 8.938]], "Si": [[7.335, 9.014, 4.712], [7.548, 4.762, 8.581], [4.54, 7.755, 5.585], [2.412, 5.528, 1.77], [8.663, 0.277, 8.619], [3.166, 3.75, 6.256], [1.431, 2.794, 2.975], [6.715, 0.222, 11.28], [1.665, 2.487, 10.401], [0.641, 7.946, 2.596], [2.305, 11.208, 0.498], [8.12, 10.513, 2.268], [1.888, 8.361, 6.748], [9.393, 9.188, 9.67], [10.683, 2.839, 1.128], [2.472, 5.301, 9.99], [3.613, 0.66, 2.976], [0.162, 0.819, 8.268], [6.682, 1.626, 3.491], [4.694, 5.888, 8.053], [4.44, 5.229, 3.889], [8.997, 5.332, 1.153], [9.127, 6.933, 10.1], [4.1, 0.977, 7.374], [9.51, 4.513, 6.254], [0.855, 5.524, 7.35]]}}, "run_times": ["melt and quench on the learned potential PET-MAD-S 1.6, 6 runs (98 to 103 atoms): 2,923 to 7,748 s each on 4 vCPUs (AMD EPYC, Intel Xeon).", "r²SCAN+rVV10 relaxation in VASP, 6 runs (98 to 103 atoms): 267 to 566 s each on 16 vCPUs (AMD EPYC, Intel Xeon).", "r²SCAN response to a field in VASP, 4 runs (98 to 103 atoms): 607 to 1,367 s each on 16 vCPUs (AMD EPYC, Intel Xeon).", "r²SCAN+rVV10 force constants in VASP, 4 runs (98 to 103 atoms): 367 to 685 s each on 16 vCPUs (AMD EPYC, Intel Xeon).", "r²SCAN+rVV10 elastic constants in VASP, 6 runs (98 to 103 atoms): 720 to 967 s each on 16 vCPUs (AMD EPYC, Intel Xeon).", "HSE06 levels in VASP, 4 runs (98 to 103 atoms): 103 to 163 s each on 16 vCPUs (AMD EPYC, Intel Xeon).", "r²SCAN optical spectrum in VASP, 4 runs (98 to 103 atoms): 388 to 460 s each on 16 vCPUs (Intel Xeon).", "r²SCAN response to a field in VASP (again, by damped steps, as the Born charges had missed their sum rule), 3 runs (98 to 103 atoms): 892 to 2,773 s each on 16 vCPUs (AMD EPYC, Intel Xeon)."]}